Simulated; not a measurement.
{"formula": "Ti3Au4Al", "space_group": "I4/mmm", "property": "magnetic ground state among collinear orders", "method": {"name": "r²SCAN", "program": "dft", "known_error": "On metals with no moment on V to Ni or in an f shell in our tests, it told rightly whether a magnet has a net moment or is an antiferromagnet in 4 of 7, gave moments to 7 of 18 that have no magnetic order, and made weak magnets' moments several times too large. Its competing phases and elements may have used any of our builds. Put on one zero, their energies agreed within 0.13 meV per atom in nine of ten, but about one magnetic run in fifty ended in another state."}, "notes": ["The moments are spins alone, and a site's is that within a sphere whose radius is about 0.4 of its atom's shortest bond.", "A label such as Ti2 counts that element's sites, in the structure's order.", "The values with spin–orbit coupling rest on a further run, with no atom moved and the spins started along c. All the others leave it out.", "The polarisation is averaged over about 0.1 eV.", "r²SCAN can give a metal moments that are too large, or that the real one lacks, and can choose the wrong order."], "caution": "Some of these results are doubtful; see the notes after them.", "structure": {"cell": {"a": 4.416, "c": 13.8}, "sites": [["Ti", "2a", 0, 0, 0], ["Ti", "4e", 0, 0, 0.2553], ["Au", "8g", 0, 0.5, 0.1168], ["Al", "2b", 0, 0, 0.5]], "relaxed_in": "r²SCAN", "starting_structure": "a calculated one from the Alexandria database"}, "values": {"magnetic_order": "ferromagnetic", "kind_of_order_is_decided_in_this_method": true, "net_moment_μB_per_formula_unit": 2.25, "magnetisation_T": 0.19, "site_moments_μB": {"Ti2": 0.87}, "spin_polarisation_at_fermi_level_percent": 15, "with_spin_orbit": {"sizes_of_spin_moments_μB": {"Ti": {"from": 0.04, "to": 0.84}}, "net_spin_moment_μB_per_formula_unit": 2.12}, "without_it_on_the_same_k_points": {"sizes_of_spin_moments_μB": {"Ti": {"from": 0.06, "to": 0.85}}, "net_spin_moment_μB_per_formula_unit": 2.13}, "list_of_orders": [{"order": "parallel spins", "energy_meV_per_magnetic_atom": 0}, {"order": "spins opposed in none of the Ti2–Ti2 pairs at 3.13 Å and half at 6.75 Å", "energy_meV_per_magnetic_atom": 9.4}, {"order": "spins opposed in none of the Ti2–Ti2 pairs at 3.13 Å and all at 6.75 Å", "energy_meV_per_magnetic_atom": 19.5}, {"order": "spins opposed in all of the Ti2–Ti2 pairs at 3.13 Å, none of the Ti1–Ti2 pairs at 3.52 Å and none of the Ti2–Ti2 pairs at 6.75 Å", "energy_meV_per_magnetic_atom": 146}]}, "ground_state": {"method": "r²SCAN", "program": "dft", "energy_above_hull_meV_per_atom": 58}, "notes_on_the_results": {"notes": ["By their coarse meshes of k-points, the list's energies can be several meV off.", "This is the lowest state found from ten collinear starts. The list's distances and energies, per magnetic atom, are from rougher runs with fewer k-points, on the structure relaxed from parallel spins. With the full k-points, and relaxed only where that promised a gain, the best other state of short period (spins opposed in none of the Ti2–Ti2 pairs at 3.13 Å and all at 6.75 Å) lies 18.4 meV per magnetic atom higher. An order that turns over less often, as with two layers up and two down, or unevenly, as with one spin in four, lies closer to parallel spins, at +8.7 meV per magnetic atom with the full k-points, but isn't counted as the best other state. The list leaves out further states, from +67 up. The atoms that count as magnetic here are 2/3 of the Ti."]}}